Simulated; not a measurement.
{"property": "capture of carriers at a defect's level", "host": "silicon", "formula": "Si", "space_group": "Fd-3m", "defect": "Ge on a site of Si next to Se on a site of Si", "symbol": "Ge_Si–Se_Si", "level": "(+1/0)", "series": ["Capture at the levels of Ge_Si–Se_Si in silicon", "Capture at the (+1/0) level of Ge_Si in silicon, alone and with a neighbouring defect", "Capture at the (+1/0) level of Se_Si in silicon, alone and with a neighbouring defect"], "method": "Every value is calculated by DFT, and not measured, in our plane-wave PAW DFT code. Each is under its method's name: the screened hybrid HSE06; DD-r²SCAN, which is r²SCAN with a share of 1/ε∞ = 0.089 of unscreened exact exchange; the middle-range hybrid HISS; or plain r²SCAN, whose gap is too narrow. The cell has 216 sites, on r²SCAN's lattice, with a shifted 2×2×2 k-mesh and smooth cutoffs centred on 300 eV (HSE06 and HISS) and 450 eV (DD-r²SCAN and r²SCAN). Each charge's start came from a search of many sites, shapes and spins in r²SCAN and HSE06, on an earlier build. HSE06 relaxed those starts. To find two states that a downhill path joins, one charge's structure is then given the other charge and relaxed. Each method relaxed both states at those spins, and followed each along the line through the minima, with closed shells kept unpolarised. Lower electronic states were searched for at both minima's structures, and not at the other points. The points take a looser SCF tolerance than the default, which moved a test's energy by under 0.2 meV. Where the carrier leaves its orbital on the defect, the difference of the two curves is extended as a straight line. Levels have Kumagai and Oba's correction (Phys. Rev. B 89, 195205), and count from that method's own band edges. Cross-sections follow Alkauskas, Yan and Van de Walle (Phys. Rev. B 90, 075202), on each method's anharmonic curves. All take HSE06's electron–phonon coupling with the bands within 26 meV of the edge, uncorrected for the cell's charge, and a point charge's Sommerfeld factor at HSE06's harmonic mean mass. That analysis is by our own code. There is no spin–orbit coupling, dispersion term, vibrational entropy or narrowing of the gap by vibrations.", "lab_check": {"result": "This kind missed most of the marks that were set before it was compared with measurements. Only its levels passed. The figures are HSE06's, mostly for Si, Ge and GaN, and no gate oxide or silicon nitride was checked.", "levels": "Passed in HSE06 and DD-r²SCAN, and missed in the other two. 55 of 57 were found, and missed by 0.13 eV on average (10% of the gap), and by up to 0.67. DD-r²SCAN's missed by 0.13, HISS's by 0.18 and r²SCAN's by 0.28. Differences within a host missed by 0.14 eV, which is 90% of their mean size, though those over 0.2 eV had the right sign in 93% of pairs. The only three in oxides (Ga₂O₃ and ZnO) were all about 0.4 eV too shallow (34 to 71% of their depth). HSE06's gaps of GaN and AlN are 8% too narrow, and the other hybrids' 5 to 16% too wide. Oxides' gaps may be further off.", "relaxation_energies": "Missed. 20 were too large by 0.17 eV on average (53% of the measured mean), as an offset and not a factor, and the other hybrids' were larger still. In GaN about 0.07 eV of that comes from how the measured ones are defined. Changes within a host were good to 28%, and those over 0.1 eV had the right sign in 96% of pairs. Ten phonon energies were 37% too low, largely as they leave out the ions beyond the cell.", "light": "Missed. All 16 energies were too low, by 0.45 eV on average (17%; DD-r²SCAN's missed by 12% and HISS's by 11%) and by up to 1.3 in ZnO, though changes over 0.2 eV within a host all had the right sign. Ten widths in GaN were within 11% on average, but their order was unreliable.", "cross_sections": "Missed badly. 30 of 44 got a value. The 16 that release under three times their relaxation energy were off by a median factor of 10, and by up to 10⁵. The other 14 were off by a median factor of about 6,000, and by up to 10¹⁰ or more, nearly all too low, as were all 7 at attractive centres.", "barriers": "Missed. The cross-sections' own had a value for only 11, which missed by 0.02 eV on average, or as much as their size. Of the 16 classical barriers on the curves, 8 were under 0.1 eV, and the rest were 0.12 to 2.3 eV. So a high barrier or a small cross-section here doesn't show that the real capture is slow."}, "known_error": "A random sample, of 69 levels of 25 defects, was repeated in HSE06 in a cell about twice as large, at one k-point. In gaps over 2 eV the levels moved by 0.3% of the gap on average, the relaxation energies by 1.5% of their mean and the barriers by 5% of theirs. In narrower gaps those were 1.3%, 7% and 27%, the last mostly in a few cases. Cross-sections typically moved under twofold, but at worst by over 10⁵ (in Ge). By the later, fuller set of those repeats, about one in nine distances between the minima, and one in seven Huang–Rhys factors, moved by 10% or more. Searching 26 crossings in all coordinates changed their barriers by about 20% of their mean, and lowered 5 by over 0.1 eV. In a small cell, VASP's HSE06 repeated 172 sums of the two relaxation energies to 0.3% of their mean in the wider gaps, and to 0.5% in the narrower. In one more it ended in another electronic state, and was 55% higher. A barrier that rests on an extended curve is rough. Searching 61 defects again, with three times the random moves, found a lower state at 7 of their 183 stable charges (4%).", "definitions": "Q is the mass-weighted distance along the straight line from the higher charge's minimum (x = 0) to the lower's (x = 1). A charge's relaxation energy is its energy at the other's structure above its own minimum. Its phonon energy is from the cell's curvature along Q about that minimum, and its Huang–Rhys factor counts the phonons in its relaxation. A barrier on the curves is the least classical energy at which the two states meet, with the carrier at its band's edge. Tunnelling or a crossing off the line can make a real activation energy far lower, and a repulsive centre's field adds to it. Marcus's is (released − λ)²/4λ, for the mean relaxation energy λ, where the two are within twofold. A capture is inverted if it releases more than the final charge's relaxation energy. Light's energies are vertical ones, between the level and that band's edge. They're given where they lie in the gap and both charges keep the carrier on the defect, and don't show that it glows. A width is at half height, for a Gaussian. It takes one vibration along the line for all those in the cell, and so is narrower than they would give wherever soft and stiff ones both take part. A cross-section is for direct capture by many phonons alone, into one final structure, and is the coefficient over √(3kT/m), with the density-of-states mass. It leaves out capture through excited or hydrogen-like states, other vibrations, Auger capture and light, so a real one can be far larger. The carrier is taken to be in its band, though many oxides trap holes by themselves. A host's atom between the sites, with an empty site beside it, has sometimes just swung aside by about 1 Å, with its bonds whole. A small v is a vacancy.", "band_gap_eV": {"HSE06": 1.14, "DD-r²SCAN": 1.15, "HISS": 1.42, "r²SCAN": 0.77}, "level_above_valence_band_eV": {"HSE06": 0.92, "DD-r²SCAN": 0.88, "HISS": 1.2, "r²SCAN": 0.59}, "distance_between_the_minima_u½Å": {"HSE06": 0.36, "DD-r²SCAN": 0.37, "HISS": 0.35, "r²SCAN": 0.34}, "longest_move_of_an_atom_Å": {"HSE06": 0.02, "DD-r²SCAN": 0.02, "HISS": 0.02, "r²SCAN": 0.02}, "states": [{"charge": 1, "net_spin_μB": 1, "structure_in_HSE06": "One Ge lies on a 4-fold site of Si, with 3 Si at 2.38 Å and 1 Se at 2.65 Å. One Se lies on a 4-fold site of Si, with 3 Si at 2.50 to 2.51 Å and 1 Ge at 2.65 Å. Those two atoms are 2.65 Å apart.", "relaxation_energy_eV": {"HSE06": 0.02, "DD-r²SCAN": 0.02, "HISS": 0.02, "r²SCAN": 0.02}, "phonon_energy_meV": {"HSE06": 35, "DD-r²SCAN": 35, "HISS": 36, "r²SCAN": 34}, "Huang_Rhys_factor": {"HSE06": 0.54, "DD-r²SCAN": 0.55, "HISS": 0.53, "r²SCAN": 0.47}}, {"charge": 0, "net_spin_μB": 0, "structure_in_HSE06": "One Ge lies on a 4-fold site of Si, with 3 Si at 2.36 Å and 1 Se at 2.66 Å. One Se lies on a 4-fold site of Si, with 3 Si at 2.52 Å and 1 Ge at 2.66 Å. Those two atoms are 2.66 Å apart.", "relaxation_energy_eV": {"HSE06": 0.02, "DD-r²SCAN": 0.02, "HISS": 0.02, "r²SCAN": 0.02}, "phonon_energy_meV": {"HSE06": 34, "DD-r²SCAN": 34, "HISS": 36, "r²SCAN": 33}, "Huang_Rhys_factor": {"HSE06": 0.53, "DD-r²SCAN": 0.55, "HISS": 0.52, "r²SCAN": 0.46}}], "electron_capture": {"reaction": "Ge_Si–Se_Si(+1) + e⁻ → Ge_Si–Se_Si(0)", "centre": "attractive", "energy_released_eV": {"HSE06": 0.22, "DD-r²SCAN": 0.27, "HISS": 0.22, "r²SCAN": 0.18}, "barrier_rests_on_an_extended_curve_in": "HSE06, DD-r²SCAN, HISS and r²SCAN", "barrier_on_the_curves_eV": {"HSE06": 0.82, "DD-r²SCAN": 1.34, "HISS": 0.7, "r²SCAN": 0.72}, "Marcus's_barrier_eV": {"HSE06": 0.54, "DD-r²SCAN": 0.85, "HISS": 0.51, "r²SCAN": 0.45}, "emitted_light_eV": {"HSE06": 0.2, "DD-r²SCAN": 0.25, "HISS": 0.2, "r²SCAN": 0.17}, "its_width_at_0_K_eV": {"HSE06": 0.06, "DD-r²SCAN": 0.06, "HISS": 0.06, "r²SCAN": 0.05}, "absorbed_light_that_frees_the_carrier_eV": {"HSE06": 0.24, "DD-r²SCAN": 0.29, "HISS": 0.24, "r²SCAN": 0.2}, "no_cross_section": "No usable electron–phonon coupling was obtained."}, "hole_capture": {"reaction": "Ge_Si–Se_Si(0) + h⁺ → Ge_Si–Se_Si(+1)", "centre": "neutral", "energy_released_eV": {"HSE06": 0.92, "DD-r²SCAN": 0.88, "HISS": 1.2, "r²SCAN": 0.59}, "barrier_on_the_curves_eV": {"HSE06": "over 2.5", "DD-r²SCAN": "over 2.5", "HISS": "over 2.5", "r²SCAN": "over 2.5"}, "Marcus's_barrier_eV": {"HSE06": "over 2.5", "DD-r²SCAN": "over 2.5", "HISS": "over 2.5", "r²SCAN": "over 2.5"}, "emitted_light_eV": {"HSE06": 0.9, "DD-r²SCAN": 0.86, "HISS": 1.18, "r²SCAN": 0.58}, "its_width_at_0_K_eV": {"HSE06": 0.06, "DD-r²SCAN": 0.06, "HISS": 0.06, "r²SCAN": 0.05}, "absorbed_light_that_frees_the_carrier_eV": {"HSE06": 0.94, "DD-r²SCAN": 0.89, "HISS": 1.22, "r²SCAN": 0.61}, "doubts_on_the_cross_section": "In HSE06 the capture releases over three times its relaxation energy, where one vibration gives far too little, and other routes usually take over. The coupling along the line is very weak, as it is where symmetry forbids it, so other vibrations, or a band just past the edge, may carry the capture.", "direct_multiphonon_cross_section_at_300_K_cm²": {"HSE06": "under 1e-24", "DD-r²SCAN": "under 1e-24", "HISS": "under 1e-24", "r²SCAN": "under 1e-24"}, "in_HSE06": {"coupling_eV_per_u½Å": 0.0001, "coupling_taken_at": "Ge_Si–Se_Si(+1)", "Sommerfeld_factor_at_300_K": 1.0}}, "agreement_between_methods": {"the_level_lies": {"in the gap's upper half": "HSE06, DD-r²SCAN, HISS and r²SCAN"}, "the_lower_barrier_on_the_curves_is": {"the electron's": "HSE06, DD-r²SCAN, HISS and r²SCAN"}, "the_electron's_capture_is": {"inverted": "HSE06, DD-r²SCAN, HISS and r²SCAN"}, "the_hole's_capture_is": {"inverted": "HSE06, DD-r²SCAN, HISS and r²SCAN"}, "range_of_λ_among_the_hybrids_as_percent_of_its_mean": 2}, "atoms_in_HSE06": {"orbital_that_takes_the_carrier": "By Löwdin's projections at x = 0.5 and one k-point, which can make like atoms differ, it has 14% on Ge1 (mostly p), 10% on Si5 (mostly p), 10% on Si4 (mostly p), 8% on Si6 (mostly p) and 8% on Se1 (mostly s), and 17% on the half of the atoms that is furthest from the defect.", "bonds_and_near_distances_that_change_most_Å_from_+1_to_0": ["Si5–Se1 2.505 → 2.522", "Si6–Se1 2.506 → 2.523", "Ge1–Se1 2.646 → 2.663", "Si4–Se1 2.504 → 2.521", "Si2–Ge1 2.376 → 2.365", "Si3–Ge1 2.376 → 2.365"], "columns": "atom | place at x = 0, in Å from the defect's middle | move to x = 1, in Å | moments at x = 0 and 1, in μB", "nearest_atoms": ["Ge1 | -0.76 0.76 0.76 | -0.01 0.01 0.01 | 0.12 0.00", "Se1 | 0.76 -0.76 -0.76 | 0.00 0.00 0.00 | 0.05 0.00", "Si1 | -2.04 2.04 -0.79 | 0.00 0.00 0.01 | 0.01 0.00", "Si2 | -2.04 -0.79 2.04 | 0.00 0.01 0.00 | 0.01 0.00", "Si3 | 0.79 2.04 2.04 | -0.01 0.00 0.00 | 0.01 0.00", "Si4 | -0.70 -2.20 -2.20 | -0.01 -0.01 -0.01 | 0.09 0.00", "Si5 | 2.20 0.70 -2.20 | 0.01 0.01 -0.01 | 0.09 0.00", "Si6 | 2.20 -2.20 0.70 | 0.01 -0.01 0.01 | 0.09 0.00"]}, "curves_in_HSE06": {"columns": "x | Q in u½Å | the cell's energy in eV above its own minimum, of Ge_Si–Se_Si(+1) | of Ge_Si–Se_Si(0). Brackets mark a point that the curve leaves out, as one charge's electrons are changing their state there or before it, and a dash one that wasn't obtained.", "points": ["-11.90 | -4.30 | 2.578 | (2.841)", "-8.67 | -3.13 | 1.394 | (1.641)", "-5.66 | -2.04 | 0.598 | 0.793", "-2.72 | -0.99 | 0.139 | 0.252", "0.00 | 0.00 | 0.000 | 0.018", "0.50 | 0.18 | 0.005 | 0.005", "1.00 | 0.36 | 0.019 | 0.000", "3.76 | 1.36 | 0.267 | 0.141", "6.68 | 2.42 | 0.845 | 0.602", "9.65 | 3.49 | 1.765 | 1.401", "12.76 | 4.61 | 3.092 | 2.601"]}, "host_crystal": {"primitive_cell_Å": ["0.0000 2.7221 -2.7221", "-2.7221 -2.7221 0.0000", "0.0000 2.7221 2.7221"], "supercell_matrix": [[-3, -6, -3], [-3, 0, 3], [-3, 0, -3]], "nearest_image_Å": 16.3, "means_over_directions_in_HSE06": {"optical_permittivity": 11.22, "static_permittivity": 11.2}, "masses_of_one_band_and_valley_in_HSE06": {"electron": {"density_of_states": 0.32, "harmonic_mean": 0.26}, "hole": {"density_of_states": 0.57, "harmonic_mean": 0.22}}}, "run_times": ["HSE06 relaxation and search for lower electronic states in our DFT code, 3 runs (216 atoms): 31 to 36 s each on one H100.", "HSE06 in our DFT code: both charges' relaxations, the points of both curves, and the searches for lower electronic states (216 atoms): 275 s on one H100.", "HSE06 relaxation of the perfect supercell, and band edges in the primitive cell, in our DFT code (216 atoms): 23 s on one H200.", "HSE06 electron–phonon couplings with the band edges in our DFT code (216 atoms): 234 s on one H100.", "DD-r²SCAN in our DFT code: both charges' relaxations, the points of both curves, and the searches for lower electronic states (216 atoms): 623 s on one H100.", "DD-r²SCAN relaxation of the perfect supercell, and band edges in the primitive cell, in our DFT code (216 atoms): 22 s on one H200.", "HISS in our DFT code: both charges' relaxations, the points of both curves, and the searches for lower electronic states (216 atoms): 305 s on one H100.", "HISS relaxation of the perfect supercell, and band edges in the primitive cell, in our DFT code (216 atoms): 29 s on one H100.", "r²SCAN in our DFT code: both charges' relaxations, the points of both curves, and the searches for lower electronic states (216 atoms): 3,693 s on 32 vCPUs (AMD EPYC 9755).", "r²SCAN relaxation of the perfect supercell, and band edges in the primitive cell, in our DFT code (216 atoms): 46 s on 32 vCPUs (AMD EPYC)."]}